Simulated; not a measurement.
{"formula": "Rb5KCl6", "space_group": "C2/m", "property": "Bader charges", "method": {"name": "r²SCAN+rVV10, with Bader's analysis of the density", "program": "our DFT code", "known_error": "In our tests on over 100 crystals, our DFT code's and VASP's mean charges of an element differed by 0.01 e in the median, and by about 0.3 e at most, in perchlorates, where our DFT code's match a calculation with all the electrons."}, "notes": ["A Bader charge is not an oxidation state: in a salt it's usually smaller, and in an alloy it also counts how the atoms share the space.", "Our own script averages the atoms' charges, and gives any maximum of the density on a bond between two like atoms of a non-metal or metalloid to those atoms.", "The remaining notes are on the crystal's structure and ground state.", "The gap of a halide in r²SCAN+rVV10 is typically 25 to 35% too narrow, by our tests."], "values": {"mean_charges_e": {"Rb": 0.85, "K": 0.86, "Cl": -0.85}, "mean_basin_volumes_Å3": {"Rb": 28.7, "K": 22.2, "Cl": 39.9}}, "structure": {"cell": {"a": 7.959, "b": 13.782, "c": 7.956, "beta": 109.49}, "sites": [["Rb", "2a", 0, 0, 0], ["Rb", "4g", 0, 0.3315, 0], ["Rb", "4h", 0, 0.1663, 0.5], ["K", "2d", 0, 0.5, 0.5], ["Cl", "4i", 0.257, 0, 0.7461], ["Cl", "8j", 0.2442, 0.3373, 0.7451]], "relaxed_in": "r²SCAN+rVV10", "starting_structure": "a calculated one from the Alexandria database"}, "ground_state": {"method": "r²SCAN+rVV10", "program": "our DFT code", "energy_above_hull_meV_per_atom": 7, "magnetic_order": "none"}, "run_times": {"this_property": ["Our DFT code, r²SCAN+rVV10 single point with Bader charges (12 atoms, 96 k-points): 14 s on 16 vCPUs (Intel Xeon)."]}}